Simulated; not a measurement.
{"formula": "YNiHf2N4", "space_group": "Cmcm", "property": "Bader charges", "method": {"name": "r²SCAN, with Bader's analysis of the density", "program": "our DFT code", "known_error": "In our tests on over 100 crystals, our DFT code's and VASP's mean charges of an element differed by 0.01 e in the median, and by about 0.3 e at most, in perchlorates, where our DFT code's match a calculation with all the electrons."}, "notes": ["Sites are numbered by element in the order of the structure's list, and are given only where an element's atoms differ by 0.05 e or more.", "A Bader charge is not an oxidation state: in a salt it's usually smaller, and in an alloy it also counts how the atoms share the space.", "Our own script averages the atoms' charges, and gives any maximum of the density on a bond between two like atoms of a non-metal or metalloid to those atoms.", "Electrons between the atoms, as in an electride, count as an atom's unless the density has a maximum there.", "The values leave out spin–orbit coupling.", "The remaining notes are on the crystal's structure and ground state.", "r²SCAN can give a metal moments that are too large, or that the real one lacks, and can choose the wrong order."], "caution": "The crystal's structure or ground state is in some doubt; see the notes after the results.", "values": {"mean_charges_e": {"Y": 2.01, "Ni": 0.44, "Hf": 2.31, "N": -1.77}, "charges_of_unlike_sites_e": {"N1": -1.86, "N2": -1.66, "N3": -1.78}, "mean_basin_volumes_Å3": {"Y": 12.8, "Ni": 9.8, "Hf": 10.5, "N": 12.8}}, "structure": {"cell": {"a": 3.199, "b": 10.774, "c": 10.994}, "sites": [["Y", "4c", 0, 0.1095, 0.25], ["Ni", "4c", 0, 0.8464, 0.25], ["Hf", "8f", 0, 0.3678, 0.0567], ["N", "4a", 0, 0, 0], ["N", "4c", 0, 0.4521, 0.25], ["N", "8f", 0, 0.2685, 0.6125]], "relaxed_in": "r²SCAN", "starting_structure": "a calculated one from the Alexandria database"}, "ground_state": {"method": "r²SCAN", "program": "our DFT code", "energy_above_hull_meV_per_atom": 54, "magnetic_order": "antiferromagnetic", "kind_of_order_is_decided_in_this_method": false}, "notes_on_the_results": {"notes": ["The remaining notes are on the crystal's structure and ground state.", "The magnetic order is undecided, since the lowest states are too close to rank with confidence."]}, "run_times": {"this_property": ["Our DFT code, r²SCAN single point with Bader charges (16 atoms, 450 k-points, spin-polarised): 1.7 min on 16 vCPUs (Intel Xeon)."]}}